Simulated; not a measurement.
{"formula": "MgO", "space_group": "Fm-3m", "property": "surface energy and band edges", "of": {"face": "(2 1 0)", "termination": "half a plane of MgO, with MgO at 0.94 Å beneath it as cut"}, "method": {"name": "r²SCAN on a slab, with HSE06 for the band edges that are marked so", "program": "dft", "known_error": "In our tests on ten faces, ionisation energies were on average 0.4 eV off in HSE06 and 0.8 in r²SCAN, and up to 1.1 and 1.7 too low (MgO), and seven faces' affinities 0.3 and 0.4 eV off on average, and up to 0.9 and 1.2; the surface energy is untested."}, "notes": ["The band edges are the crystal's own, and leave out the face's states in the gap.", "The cut leaves half of one plane on each side, and a face that ends in a whole plane can have very different values. The measurements needn't be of this ending.", "The cut breaks 30.4 Mg–O (2.10 Å) bonds per nm², for the two new faces together.", "The slab is bare and stoichiometric. A learned potential (PET-OMat) chose its cut and starting positions, from which r²SCAN relaxed it, with its middle held. A reconstruction may have been missed.", "The remaining notes are on the crystal's structure and ground state.", "The gap in r²SCAN is typically 20 to 30% too narrow, by our tests."], "caution": "The crystal's structure or ground state is in some doubt; see the notes after the results.", "values": {"surface_energy_J_per_m2": 1.89, "ionisation_energy_eV": 5.6, "electron_affinity_eV": -0.08, "ionisation_energy_hse06_eV": 6.24, "electron_affinity_hse06_eV": -0.3, "gap_at_face_eV": 3.72, "filled_surface_states_above_valence_top_eV": 0.21, "empty_surface_states_below_conduction_bottom_eV": 1.75, "tensile_surface_stress_averaged_over_directions_N_per_m": 1.8, "outer_atoms_move_out_from_slab_middle_A": {"Mg": -0.05, "O": 0.03}}, "measured": ["The measured ionisation energy is 7.15 ± 0.15 eV, on the (001) face, by photoelectron spectroscopy, on a thin film on silver (Jaouen et al., Applied Physics Letters, 2010).", "A measured value depends on the face, and on how clean and flat the surface was.", "Measured on MgO (Fm-3m): electron affinity 1.2 eV.", "Measured on MgO (Fm-3m): electron affinity 1 eV.", "Measured on MgO (Fm-3m): ionisation energy 9.1 eV (UPS).", "Measured on MgO (Fm-3m): ionisation energy 6.7 eV (MIES).", "Measured on MgO (Fm-3m): mean surface energy 1 J/m² (298 K).", "Measured on MgO (Fm-3m): mean surface energy 1 J/m² (298 K, in vacuum or inert gas).", "Measured on MgO (Fm-3m): surface energy 1.2 J/m² (single crystal, solid-vapour)."], "structure": {"cell": {"a": 4.204}, "sites": [["Mg", "4a", 0, 0, 0], ["O", "4b", 0.5, 0.5, 0.5]], "relaxed_in": "r²SCAN", "starting_structure": "a measured one from the Crystallography Open Database", "slab": {"atoms": 84, "thickness_A": 19.7, "surface_cell": {"a": 4.2, "b": 9.4, "gamma": 90.0}}}, "ground_state": {"method": "r²SCAN", "program": "dft", "energy_above_hull_meV_per_atom": 0, "magnetic_order": "none"}, "notes_on_the_results": {"notes": ["Another cut of this face gives 1.84 J/m².", "The remaining notes are on the crystal's structure and ground state.", "Learned potentials relaxed some other structures of this formula and put them higher, and DFT didn't calculate them, so one may still be lower."]}, "run_times": {"this_property": ["The learned potential PET-OMat, screening and relaxations of candidate slabs, 3 runs (at most 128 atoms): from 28 s (1 face) to 41 s (7 faces) on 16 vCPUs, summing to 1.7 min.", "r²SCAN relaxation in a fixed cell, 3 runs (cell with vacuum): from 9 s (14 atoms, 36 k-points, 3 steps) to 27 s (20 atoms, 24 k-points, 3 steps) on 4 vCPUs (Intel Xeon), summing to 50 s.", "r²SCAN relaxation in a fixed cell, 7 runs (cell with vacuum): from 15 s (28 atoms, 24 k-points, 3 steps) to 2.3 min (84 atoms, 8 k-points, 4 steps) on 16 vCPUs (Intel Xeon), summing to 4.9 min.", "r²SCAN single point, 16 runs: from 1 s (2 atoms, 588 k-points) to 57 s (28 atoms, 35 k-points, cell with vacuum) on 4 vCPUs (Intel Xeon), summing to 3.7 min.", "r²SCAN single point, 4 runs (cell with vacuum): from 13 s (42 atoms, 25 k-points) to 37 s (84 atoms, 15 k-points) on 16 vCPUs (Intel Xeon), summing to 1.7 min.", "r²SCAN single point with band energies, 5 runs (cell with vacuum): from 10 s (20 atoms, 49 k-points, bands at 38 k-points) to 1.9 min (56 atoms, 20 k-points, bands at 33 k-points) on 16 vCPUs (Intel Xeon), summing to 4.3 min.", "r²SCAN single point with band energies (2 atoms, 7×7×7 k-mesh, bands at 1 k-point): 1 s on 4 vCPUs (Intel Xeon).", "HSE06 single point, 6 runs: from 2 s (2 atoms, 7×7×7 k-mesh) to 5.0 min (60 atoms, 6 k-points, cell with vacuum) on 16 vCPUs (Intel Xeon), summing to 8.7 min.", "Together these used 6.0 vCPU-hours.", "These runs were for 5 cuts of its faces together."]}}